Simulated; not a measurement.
{"formula": "Y2Rh3Ge", "space_group": "R-3m", "property": "surface energy and work function", "of": {"face": "(0 1 -1 2)", "terminations": ["RhGe, with Y at 0.97 Å beneath it as cut", "Y, with 2 Rh at 0.90 Å beneath it as cut"]}, "method": {"name": "r²SCAN on a slab", "program": "dft", "known_error": "In our r²SCAN tests, work functions were 0.2 eV too low on average and up to 0.7 (37 faces of 16 crystals), and five elements' mean surface energies within 21% of measurement; compounds' are untested."}, "notes": ["The surface stress is rough: in our test on one face of a metal, it went from 0.8 to 1.9 N/m with the mesh and the thickness.", "The slab's two sides differ, so its energy and stress are their means, and any pair of numbers is in the order of the terminations.", "The slab is bare and stoichiometric. A learned potential (PET-OMat) chose its cut and starting positions, from which r²SCAN relaxed it, with its middle held. A reconstruction may have been missed, and no other thickness was tried."], "values": {"mean_surface_energy_J_per_m2": 1.56, "work_function_eV": [4.07, 3.13], "mean_tensile_surface_stress_averaged_over_directions_N_per_m": 2.4, "outer_atoms_move_out_from_slab_middle_A": [{"Ge": -0.16, "Rh": -0.16}, {"Y": -0.04}]}, "structure": {"cell": {"a": 5.571, "c": 11.824}, "sites": [["Y", "6c", 0, 0, 0.3705], ["Rh", "9d", 0.5, 0, 0.5], ["Ge", "3a", 0, 0, 0]], "relaxed_in": "r²SCAN", "starting_structure": "a calculated one from the Materials Project", "slab": {"atoms": 24, "thickness_A": 15.0, "surface_cell": {"a": 5.09, "b": 5.57, "gamma": 90.0}}}, "ground_state": {"method": "r²SCAN", "program": "dft", "energy_above_hull_meV_per_atom": 0, "magnetic_order": "none"}, "notes_on_the_results": {"notes": ["The cut breaks 24.7 Y–Rh (2.90 to 3.18 Å), 10.6 Y–Ge (3.25 Å), 7.1 Rh–Ge (2.54 Å), 7.1 Rh–Rh (2.79 Å) and 7.1 Y–Y (3.06 to 3.33 Å) bonds per nm², for the two new faces together.", "Another cut of this face gives 1.56 J/m²."]}, "run_times": {"this_property": ["The learned potential PET-OMat, first guess at the structure, which DFT may not use (6 atoms): 12 s on 4 vCPUs (AMD EPYC).", "The learned potential PET-OMat, screening and relaxations of candidate slabs, 3 runs (at most 112 atoms): from 31 s (1 face) to 2.5 min (12 faces) on 16 vCPUs (Intel Xeon), summing to 3.7 min.", "r²SCAN relaxation in a fixed cell, 7 runs (cell with vacuum): from 28 s (24 atoms, 49 k-points, 5 steps) to 4.2 min (48 atoms, 32 k-points, 7 steps) on 16 vCPUs (AMD EPYC), summing to 12 min.", "r²SCAN single point, 10 runs: from 25 s (24 atoms, 100 k-points, cell with vacuum) to 3.1 min (48 atoms, 66 k-points, cell with vacuum) on 16 vCPUs (AMD EPYC), summing to 13 min.", "r²SCAN single point, 3 runs (6 atoms): from 54 s (1,700 k-points) to 1.9 min (1,980 k-points) on 4 vCPUs (AMD EPYC), summing to 3.7 min.", "Together these used 7.9 vCPU-hours.", "These runs were for 7 cuts of its faces together."]}}